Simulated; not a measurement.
{"material": "amorphous La₂Si₂O₇", "defect": "F in place of O", "method": "These results are calculated by density functional theory, in the hybrid HSE06 unless a key names another functional. The film is modelled by 6 periodic cells, with no surface, which were chosen from 8 for a low energy, a wide gap and few dangling bonds. First the learned potential PET-MAD-S 1.6 quenched them from the melt at about 70 K/ps, with springs to keep hot anions from pairing. r²SCAN then aged each by keeping whichever of over 100 local disturbances lowered it, and r²SCAN+rVV10 relaxed it to zero stress. Plain r²SCAN then relaxed its atoms once more. Each site is a random O atom of a cell. The film only relaxes about the defect, and isn't melted or annealed with it, so an impurity that was there during growth may be bonded otherwise. Our plane-wave PAW DFT code relaxed each charge at fixed volume and spin, first in r²SCAN (500 eV) from distorted starts and from the neighbouring charges' structures, and then in HSE06 (450 eV) from the best of those, at Γ. Spin–orbit coupling and zero-point motion are left out. Charged cells have Kumagai and Oba's correction, and vertical levels that of Gake et al., both in our own code, with the film's dielectric constants from perturbation theory in r²SCAN, at Γ in one to three of its cells.", "known_error": "In our tests, mostly on vacancies, H and main-group guests in oxides and nitrides, a site's thermodynamic level in HSE06 moved by 0.05 eV in VASP at the same structures (root mean square), by 0.2 in a cell four times as large, and by 0.2 with 60% more starts, which moved a mean of six sites by 0.1. Most hardly moved, and a few by 1 eV or more. Those starts moved HSE06's vertical levels by 0.4 eV, and formation energies in both HSE06 and r²SCAN by 0.2, apart from two sites in Si₃N₄. Where we compared them, HSE06's gaps of such cells lay from about 1.5 eV under measured ones (SiO₂ and AlN) to about 1 over (Nb₂O₅), so whether a level near an edge is in a real film's gap isn't settled.", "check_against_measurements": "In HSE06, eleven vertical levels in amorphous oxides were 0.9 eV from measured absorption, photoemission and detrapping energies (root mean square), which misses our bar of 0.6, though an absorption also has the attraction that these leave out. The error in a change was 1.2 eV, against 2.1 for predicting none. HSE06's thermodynamic levels in two silicate glasses failed against redox potentials in melts: under 80% of pairs were in order, and changes were worse than predicting none. A melt compensates each charge and these cells don't, and the errors follow the defect's charge, by about 1 eV for each unit.", "definitions": "A level is the Fermi level at which two relaxed charges are equal in energy, whatever barrier lies between them. A vertical level keeps the atoms of its first charge, and has no attraction between electron and hole. Each method's edges are its own highest filled and lowest empty levels of the same cell with nothing added. They can be tail states, and they and the film's own traps can lie on the miscoordinated atoms that a fast quench leaves. U is the level at which a charge gains an electron less that at which it loses one. It is given only at sites where every carrier is on or beside the defect, so its mean needn't be the difference of the mean levels. A carrier counts as spread if under about half of it lies in a sphere of 15 atoms' volume. So small a cell can't hold a shallow, hydrogen-like state. A state with no unpaired electron is spin-restricted. Each method has its own state of each charge, which is the lowest that it found, except that one with a spread carrier has to be 0.7 eV lower to count, and one with a carrier trapped elsewhere 0.5 eV. Charges that weren't tried can be lower, as the film itself can trap further carriers. A bond is any contact within 0.45 Å of the covalent radii's sum that no third atom bridges at over 80°. Formation energies have the Fermi level at the method's own valence edge, and exchange atoms with F₂ molecules and O₂ molecules. They leave out what the glass itself gained, where undoing the defect shows a gain. An atom's spin or share is that in its Voronoi cell.", "charges_tried": ["+1", "0", "−1"], "site": "1 of 6", "place_angstrom": [7.81, 4.11, 11.17], "bonds_of_the_O_that_was_there_in_r2scan": "La at 2.24, La at 2.28, La at 2.33 Å", "the_host_cells_atoms_by_number_of_bonds_in_r2scan": {"La": {"6": 1, "7": 9, "8": 8, "9": 2}, "O": {"2": 4, "3": 41, "4": 25}, "Si": {"4": 20}}, "structure_before_relaxing_made_from_the_r2scan_host": {"lattice_angstrom": [[11.653, -0.298, -0.091], [-0.302, 11.568, 0.179], [-0.093, 0.178, 11.72]], "positions_angstrom": {"La1": [3.05, 7.36, 1.51], "La2": [6.47, 0.7, 4.07], "La3": [3.47, 11.09, 6.94], "La4": [6.36, 5.7, 11.92], "La5": [8.95, 8.42, 9.09], "La6": [4.01, 3.7, 6.88], "La7": [3.03, 3.12, 10.58], "La8": [7.84, 4.84, 3.77], "La9": [9.63, 1.43, 6.59], "La10": [5.71, 7.01, 6.27], "La11": [9.17, 8.69, 0.76], "La12": [8.57, 8.97, 4.64], "La13": [1.83, 1.69, 4.44], "La14": [5.5, 8.92, 10.52], "La15": [0.8, 5.25, 5.15], "La16": [1.0, 9.19, 10.08], "La17": [8.25, 2.03, 0.75], "La18": [0.55, 9.43, 4.1], "La19": [9.4, 4.16, 9.6], "La20": [11.39, 0.55, 10.9], "O21": [3.84, 5.47, 2.42], "O22": [8.76, 4.33, 6.16], "O23": [4.44, 1.96, 8.68], "O24": [2.73, 4.1, 4.5], "O25": [10.22, 10.45, 3.8], "O26": [8.05, 2.73, 8.0], "O27": [0.82, 5.03, 11.79], "O28": [10.61, 6.12, 10.33], "O29": [3.31, 9.56, 11.32], "O30": [4.71, 10.83, 9.09], "O31": [1.0, 10.98, 5.93], "O32": [3.72, 4.87, 9.14], "O33": [5.69, 11.17, 6.44], "O34": [7.97, -0.02, 8.05], "O35": [0.23, 3.85, 2.39], "O36": [10.78, 2.97, 7.98], "O37": [6.52, 0.99, 10.16], "O38": [7.56, 9.22, 2.39], "O39": [1.23, 7.6, 6.42], "O40": [7.45, 6.61, 2.19], "O41": [8.63, 6.14, 8.18], "O42": [8.06, 11.12, 5.7], "O43": [10.46, 9.49, 10.63], "O44": [6.14, 7.95, 4.11], "O45": [10.28, 7.98, 2.83], "O46": [1.17, 2.32, 9.37], "O47": [5.41, 7.98, 1.34], "O48": [3.39, 6.13, 6.46], "O49": [8.51, 0.49, 2.81], "O50": [10.4, 10.99, 7.6], "O51": [1.55, 3.96, 7.16], "O52": [1.65, 11.4, 3.25], "O53": [1.45, 2.31, 0.5], "O54": [10.66, 6.03, 1.2], "O55": [1.34, 11.13, 11.65], "O56": [3.66, 11.09, 1.59], "O57": [4.09, 11.18, 4.22], "O58": [0.66, 1.55, 6.87], "O59": [7.17, 2.53, 5.49], "O60": [6.12, 1.41, 1.72], "O61": [10.69, 6.03, 6.61], "O62": [3.95, 0.71, 10.83], "O63": [10.16, -0.5, 1.01], "O64": [0.85, 6.93, 3.27], "O65": [4.82, 3.41, 0.33], "O66": [7.3, 9.07, 7.2], "O67": [8.18, 6.73, 5.61], "O68": [11.04, 1.25, 2.76], "O69": [9.22, 3.16, 2.77], "O70": [10.53, 2.89, 11.73], "O71": [5.28, 4.91, 4.62], "O72": [1.35, 10.97, 8.48], "O73": [6.67, 3.88, 2.0], "O74": [4.08, 6.75, 11.0], "O75": [11.21, 8.07, 8.29], "O76": [10.62, 8.46, 5.73], "O77": [5.19, 7.18, 8.74], "O78": [3.65, 8.7, 6.68], "O79": [7.6, 7.63, 10.94], "O80": [2.58, 7.3, 8.74], "O81": [3.49, 1.66, 5.88], "O82": [9.09, 1.1, 10.24], "O83": [4.41, 2.93, 3.01], "O84": [7.55, 10.25, 10.46], "O85": [6.26, 4.59, 7.09], "O86": [11.2, 2.86, 4.73], "O87": [2.76, 9.1, 3.09], "O88": [10.27, 5.47, 3.82], "O89": [0.98, 7.61, 11.83], "Si90": [9.04, 5.86, 6.67], "Si91": [5.41, 2.85, 1.72], "Si92": [0.38, 3.47, 0.78], "Si93": [0.31, 11.45, 7.35], "Si94": [5.01, 0.74, 9.56], "Si95": [6.53, 7.95, 2.53], "Si96": [10.01, -0.03, 2.56], "Si97": [7.11, 10.66, 6.96], "Si98": [7.39, 3.51, 6.77], "Si99": [7.89, 0.19, 9.69], "Si100": [11.33, 7.54, 6.81], "Si101": [3.9, 6.44, 9.42], "Si102": [0.68, 2.85, 7.93], "Si103": [2.75, 7.46, 7.09], "Si104": [-0.1, 6.41, 11.7], "Si105": [10.93, 6.48, 2.76], "Si106": [3.11, 10.69, 3.06], "Si107": [4.08, 4.46, 3.64], "Si108": [2.93, 11.05, 11.85], "Si109": [10.71, 2.8, 3.18], "F110": [7.81, 4.11, 11.17]}}, "gap_in_hse06_ev": 6.17, "gap_in_r2scan_ev": 4.92, "levels": [{"charges": "+1/0", "above_valence_edge_in_hse06_ev": 5.39, "below_conduction_edge_in_hse06_ev": 0.78, "above_valence_edge_in_r2scan_ev": 4.53, "notes_on_hse06": ["Here a carrier lies mainly on the film's atoms beyond the defect's first neighbours at charge 0, in a trap that the film has anyway or that the defect made."]}, {"charges": "0/−1", "above_valence_edge_in_hse06_ev": 4.8, "below_conduction_edge_in_hse06_ev": 1.37, "above_valence_edge_in_r2scan_ev": 4.12, "notes_on_hse06": ["Here a carrier lies mainly on the film's atoms beyond the defect's first neighbours at charge 0 and −1, in a trap that the film has anyway or that the defect made."]}, {"charges": "+1/−1", "above_valence_edge_in_hse06_ev": 5.09, "below_conduction_edge_in_hse06_ev": 1.07, "above_valence_edge_in_r2scan_ev": 4.33, "notes_on_hse06": ["Here a carrier lies mainly on the film's atoms beyond the defect's first neighbours at charge −1, in a trap that the film has anyway or that the defect made."]}], "states_in_hse06": [{"charge": "+1", "unpaired_electrons": 0, "lowest_of_the_charges_tried_at_fermi_levels": "below 5.09 eV", "formation_energy_in_hse06_ev": -4.65, "formation_energy_in_r2scan_ev": -3.85, "correction_included_in_hse06_ev": 0.13, "bonds_of_the_added_F": "La at 2.36, La at 2.51, La at 2.54 Å", "unpaired_electrons_tried_in_either_method": [0], "starts": {"HSE06": 1, "r²SCAN": 7}, "largest_force_ev_per_angstrom": 0.043, "relaxed_positions_of_atoms_that_moved_over_0.15_angstrom": {"La4": [6.19, 5.85, 12.08], "La17": [8.3, 1.9, 0.85]}}, {"charge": "0", "unpaired_electrons": 1, "carriers": "some trapped elsewhere in the film", "formation_energy_in_hse06_ev": 0.74, "formation_energy_in_r2scan_ev": 0.67, "bonds_of_the_added_F": "La at 2.36, La at 2.51, La at 2.57 Å", "atoms_with_most_spin": [{"atom": "La5", "spin": 0.4, "from_the_added_atom_angstrom": 4.8, "bonds": "O at 2.45, O at 2.53, O at 2.54, O at 2.60, O at 2.75, O at 2.75, O at 2.81 Å"}, {"atom": "La11", "spin": 0.24, "from_the_added_atom_angstrom": 5.2, "bonds": "O at 2.39, O at 2.46, O at 2.54, O at 2.55, O at 2.60, O at 2.67 Å"}], "other_minima": [{"uncorrected_energy_over_this_in_hse06_ev": 0.4, "unpaired_electrons": 1}, {"uncorrected_energy_over_this_in_hse06_ev": 0.56, "unpaired_electrons": 1, "carriers": "on or beside the defect"}], "unpaired_electrons_tried_in_either_method": [1], "starts": {"HSE06": 3, "r²SCAN": 13}, "largest_force_ev_per_angstrom": 0.02, "relaxed_positions_of_atoms_that_moved_over_0.15_angstrom": {"La4": [6.11, 5.84, 12.14], "La5": [9.04, 8.23, 9.25], "La11": [9.09, 8.8, 0.67], "La17": [8.29, 1.89, 0.86], "O40": [7.34, 6.59, 2.35], "O41": [8.62, 5.94, 8.25], "O43": [10.59, 9.67, 10.65], "O44": [6.12, 8.06, 4.21], "O47": [5.33, 7.92, 1.46], "O63": [10.07, -0.36, 1.02], "O66": [7.15, 9.02, 7.33], "O79": [7.3, 7.54, 11.05]}}, {"charge": "−1", "unpaired_electrons": 0, "carriers": "some trapped elsewhere in the film", "lowest_of_the_charges_tried_at_fermi_levels": "above 5.09 eV", "formation_energy_in_hse06_ev": 5.54, "formation_energy_in_r2scan_ev": 4.8, "correction_included_in_hse06_ev": 0.2, "bonds_of_the_added_F": "La at 2.38, La at 2.51, La at 2.53 Å", "trapped_pairs": [{"what": "a pair of electrons", "mainly_on": [{"atom": "Si90", "share": 0.22, "from_the_added_atom_angstrom": 5.0, "bonds": "O at 1.66, O at 1.69, O at 1.75, O at 1.76 Å"}, {"atom": "Si100", "share": 0.18, "from_the_added_atom_angstrom": 6.3, "bonds": "O at 1.62, O at 1.63, O at 1.70, O at 1.82 Å"}, {"atom": "La5", "share": 0.1, "from_the_added_atom_angstrom": 4.8, "bonds": "O at 2.38, O at 2.45, O at 2.55, O at 2.59, O at 2.65, O at 2.89, O at 3.17 Å"}, {"atom": "O61", "share": 0.1, "from_the_added_atom_angstrom": 5.6, "bonds": "Si at 1.70, Si at 1.75, La at 2.44 Å"}]}], "other_minima": [{"uncorrected_energy_over_this_in_hse06_ev": 1.05, "unpaired_electrons": 2, "carriers": "some away from the defect"}], "unpaired_electrons_tried_in_either_method": [0, 2], "starts": {"HSE06": 2, "r²SCAN": 18}, "largest_force_ev_per_angstrom": 0.042, "relaxed_positions_of_atoms_that_moved_over_0.15_angstrom": {"La4": [6.23, 5.88, 12.14], "La5": [8.99, 8.31, 8.98], "La8": [7.98, 4.84, 3.85], "La11": [9.06, 8.83, 0.7], "La12": [8.59, 8.9, 4.86], "La17": [8.35, 1.94, 0.85], "La19": [9.46, 4.15, 9.45], "O22": [8.71, 4.51, 6.23], "O25": [10.13, 10.34, 3.74], "O27": [0.94, 4.88, 11.71], "O28": [10.74, 5.99, 10.24], "O35": [0.32, 3.72, 2.36], "O39": [1.1, 7.52, 6.51], "O40": [7.38, 6.63, 2.37], "O41": [8.49, 5.99, 8.34], "O44": [6.02, 8.09, 4.18], "O45": [10.46, 7.98, 2.46], "O50": [10.35, 10.94, 7.44], "O54": [10.81, 5.8, 1.13], "O59": [7.31, 2.59, 5.46], "O61": [10.75, 5.8, 6.69], "O63": [10.09, -0.32, 1.03], "O67": [7.94, 6.68, 5.6], "O68": [11.05, 1.18, 2.98], "O76": [10.78, 8.31, 5.43], "O89": [1.08, 7.48, 11.74], "Si90": [9.03, 6.15, 6.78], "Si100": [11.0, 7.48, 6.82], "Si103": [2.6, 7.43, 7.13], "Si104": [0.02, 6.27, 11.62], "Si105": [11.04, 6.47, 2.6]}}]}